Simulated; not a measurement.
{"film": "Mo", "face": "Mo(111)", "precursor": "MoO2(acac)2", "co_reactants": ["B2H6"], "abbreviations": {"Hacac": "acetylacetone (enol), C5H8O2", "acac": "acetylacetonate, C5H7O2"}, "about": "A calculated cycle of thermal atomic layer deposition (ALD), in growth on one face of the film itself, so it says nothing of nucleation on another material. Its values are calculated, and use a measurement only where they say so. The precursor and the process may never have been tried, and volatility wasn't calculated. * marks an adsorbed species, (g) a gas and (s) a solid. Formulas show which atoms are joined, and no multiple bonds.", "caveat": "In rev-vdW-DF2's tests of this slab with Cl, CO and an adatom, a finer k-mesh than the energies' moved an energy of adsorption by up to 0.03 eV (1.5%), a wider cell (where the site was the same) by 0.010 eV (0.6%), and more held layers by 0.06 eV (3.7%), where the percentages are of those energies' mean size.", "series": ["Thermal ALD on Mo(111) with B2H6, in which the metal's precursor changes", "Thermal ALD on Mo(111) from MoO2(acac)2, in which the co-reactant changes", "Thermal ALD from MoO2(acac)2 and B2H6, in which the film or its face changes"], "conditions": "MoO2(acac)2 at 10 Pa for 2 s, then B2H6 at 100 Pa for 10 s, each followed by 5 s in vacuum. Single BH3 units are in equilibrium with larger molecules, which are taken to land as such units with no barrier.", "method": {"slab": "The slab was cut from the crystal at rev-vdW-DF2's lattice (a = 3.149 Å), and is 9.7 Å thick, with its lowest 50% of atoms held. In rev-vdW-DF2 its surface energy is 8% above that of the lowest face that was tried, (110).", "dft": "Plane-wave PAW DFT in our DFT code. Each adsorbed fragment and each step was calculated alone on a slab about 11 to 14 Å wide. Learned potentials proposed poses and paths, and rev-vdW-DF2 gave the structures and the adsorbates' harmonic vibrations. r²SCAN+rVV10, optB88-vdW and RPBE are single points on those. optB88-vdW is close kin to rev-vdW-DF2, so their agreement shows little. RPBE has no dispersion, and can leave a molecule unbound on those structures, which acts as a false barrier to its landing, so its kinetics means little for bulky precursors.", "network": "The steps were listed by rule: the loss of each ligand, the scissions of small fragments, chosen transfers of H and of ligands, and the ways to volatile products. A step outside that list may be faster. A metal complex or silane that any of our cycles doses is taken only in the pose in which it lands, even where a step makes it on the face. Some have a form that is lower by 0.2 to about 2 eV, so such a step can be far too slow. A larger ligand breaks down only by the one or two routes that a rough search with the learned potential PET-MAD found easiest, and takes H in one order. That choice matters: for one Ru precursor, adding other cycles' carbon fragments cut the growth 7 to 600 times, and the precursor's own deposition thousands of times.", "rates": "Harmonic transition-state theory, on the adsorbates' own modes less a saddle's lowest, with those under 50 cm⁻¹ raised to that, and ideal gases with their full entropy. There's no tunnelling, and equivalent paths count once. Diffusion and a molecule's landing in its adsorbed state are assumed to have no barrier. An atom joins or leaves a solid, with no barrier, as a bare adatom. On a flat face a lone one usually lies well above the solid, so the last ligand may leave more easily at a real step or island. A metal atom can also do so with one of the face's O, as at a kink, and in a further run with one halogen. Either can give etching, which may or may not be real. Where DFT's layers of a compound film's own elements, or of Al or Zn, gather into islands, atoms also pass straight between those and the solids, which can speed etching as well as growth, though a step's values are a lone adatom's. Other atoms first have to leave theirs.", "simulation": "Our own mean-field rate equations, with 15 sites a nm² and nothing fitted to measurements, ran from the clean face for up to 100 cycles. Residues can go on building up for thousands, so even a growth that isn't marked as still changing may later fall, or stop. By-products never return, one with a metal, Si or B but no C or H leaves no faster than its vapour pressure in that functional allows (where it isn't also a reactant, and the calculated solids and 100 Pa of O2 can make it up; RPBE's is often many powers of ten above the others', and can give false etching), and the face keeps its structure. In a cycle, residues stay on top and block the face, and a solid that their chemical potentials favour is only noted. The precursor was also run by itself, on the steps that all its cycles on this face share, and once more with its metal's carbides, nitrides, oxides and phosphides free to grow and one atomic layer of the film within reach. Any carbon of its own can also become graphite, with no barrier, in a third such run, and in no other. In those three its own O, and its N except on a nitride, are crowded as its other fragments are. No other solid has a surface of its own, so the model can miss the growth of an oxide that ends a real window. The cycles ended sooner only where they repeated exactly, or were very slow to integrate. Any others are marked as still changing if their deposit varied by over 5% plus 0.005 atoms a nm² in the last 30, unless they swing. A swing's mean can depend on the time steps. Si or B that nothing takes up stays adsorbed, so its dose limits itself by assumption. Bare foreign adatoms that are under 1e-20 a site name no solid, unless the face also holds islands of them, or bare carbon chains.", "crowding": "A fragment's binding weakens as in DFT's layers of it, or of one with the same two or more atoms other than H, and steeply beyond the densest, which a small cell can make too sharp for a large ligand. Any other, and NH3, is raised by the layer's spreading pressure times its van der Waals footprint, and if it's volatile by at most its binding. Any attraction in DFT's layers is left out, unless single atoms gather into islands. A gas with a calculated vapour pressure counts as volatile above 1e-4 Pa, a sharp switch that can itself start or stop the growth. Only this cycle's own layers lend their curves, so another cycle on this face may crowd the same fragment differently. A molecule that may lie on top of the layer takes almost no room, so one that evaporates slowly can pile up past a layer. A metal complex's saddle is raised as its reactants are, and any other by the mean of its two sides. There are no hydrogen bonds between unlike species, so NH3 and H2O are hindered too much. In 5678 of our rev-vdW-DF2 calculations of a fragment or a saddle in a layer of another, made after this rule was chosen, the mean rise was 0.52 eV, and 0.80 eV by this rule, whose mean error was 0.50 eV (77% of the rises' mean size). 40% of those layers were of O, CO, Cl or F, and 75% on pure metals. A full layer can jam, since a step's products need their whole size in it, which can give a false lack of growth. Growth can be very sensitive to those sizes: making one residue 7% smaller cut one cycle's a hundredfold, and giving fragments that differ only in H their own sizes, in place of one, moved some onsets by over 200 K, in several functionals alike. The model also assumes that H crowds only H, that bare metal atoms crowd only each other, that a co-reactant's own O, N, halogen, Si, B, Al or Zn species crowd only each other (but for O beside a halide or oxide precursor), and that all the rest crowd each other. In DFT's layers those groups do crowd each other. The assumption stands in for a real layer's defects and for reactions on top of it, so the groups' amounts can add up to more than a real face holds. One further run has a single group. Where a layer was calculated in two cells, and its lone fragment binds more strongly in the wider one than in the narrower, that gain is left out, as is any smaller repulsion. MoO and MoOH take MoO2's curve, scaled by their footprints. B with one or two H or halogens and no layer of its own is assumed to be crowded as B is, since by its footprint a full layer of B could never leave."}, "checks_against_measurements": ["This model missed our pass mark against published processes (70% of each outcome right, and temperatures within 50 K, better than guessing their median and 75% in order). So did an earlier version, whose cases guided its changes. It ran at its own doses, on flat faces, and is fitted to no case, but wasn't built blind to any. Growth counted, self-limited or not, at any temperature that the paper tried, unless one foreign solid stayed favoured. The figures are rev-vdW-DF2's. Its new cases are too few for a pass. Of 6 processes that grew the metal, it grew it in 3, but all of those are just old cases with one more dose. In 6 that grew an oxide or a nitride, it grew no metal, but nothing else either. For 7 precursors, its temperatures of decomposition were a mean 219 K from the published ones (42% of the absolute temperature; +162 K with its sign), or 120 K (23%; +40 K) if their carbon can become graphite, against 85 K for guessing their median. Many of the published ones are only upper bounds, and one is disputed. On the old cases, which are no test of the changes, it grew the metal in 19 of the 24 that did (RPBE in 4, and rev-vdW-DF2 in 2 if every adsorbate crowds every other), and wrongly in 3 of the 11 that didn't. It was off by 78 K (16%; +58 K) in 18 lowest reported temperatures of growth, against 47 K for guessing, and by 267 K (50%; +255 K) in 8 of decomposition, or 126 K (24%; +37 K) with graphite, against 86 K. Temperatures outside 50 to 650 °C count as those ends, and without graphite 9 of the 15 precursors didn't decompose below 650 °C. Most of the processes that grew the metal burn the ligands of Ru, Rh or Ir, and none confirms the model's growth from a chloride, or of a silicide or an aluminide.", "The model also missed our pass mark on published processes for Co, Cu, Ni, Pt, W and four nitrides, with no silicide or aluminide among them. They were listed beforehand, but the model was then changed after runs on closely related cycles, and a few weren't calculated. In rev-vdW-DF2 it grew the metal in 13 of 15 that did (7 if every adsorbate crowds every other, and 4 in RPBE), though two of those were only a Cu precursor's own decomposition. The count stayed at 13 until more of nitrogen's steps were added, which made it 14, but that came after these results had been seen, so the gain is no test. It grew the metal in just 2 of 12 more that had been set aside as poorer tests. It grew a conducting nitride in 2 of 10 that did, and only from 450 °C. Of 28 that gave an oxide, another nitride or nothing, it wrongly grew the conductor in 11 (4 with that crowding), and nothing in 14. With O₂ or O₃ as the only co-reactant, all 12 processes of Co, Cu, Ni and W really gave oxides, but it gave the metal in 7. It was off by a mean 122 K (23% of the absolute temperature; +89 K with its sign) in 11 lowest reported temperatures of growth, most of all on the nitrides, against 79 K for guessing their median. In 11 temperatures of decomposition, many only bounds and none on Cu or Ni, it was off by 264 K (51%; +264 K), or 135 K (26%; +84 K) with graphite, against 66 K. Those figures count as 650 °C the 2 that didn't grow below that, and the 7 that didn't decompose (1 with graphite).", "Against the tabulated enthalpies of 26 whole reactions of 12 precursors (halides, carbonyls and RuO₄), for each molecule of precursor, the mean absolute error was 1.57 eV (47% of the mean size) in rev-vdW-DF2, 1.59 (47%) in r²SCAN+rVV10, 1.94 (57%) in optB88-vdW and 1.76 (52%) in RPBE. Every one was too far uphill in every method, so the methods' spread doesn't show this error. VASP repeated three of them in all but RPBE, and was a further 0.05 to 0.36 eV uphill (2% to 13% of the error). In rev-vdW-DF2, 93 differences between them of over 0.3 eV (5.1 on average) were 15% off, and 95% had the right sign. So rev-vdW-DF2 missed our pass mark (0.5 eV and 15%). For 3 that burn two precursors' ligands, the mean absolute error was 5.53 eV (8.9% of the mean size) in rev-vdW-DF2, 4.46 (7.1%) in r²SCAN+rVV10, 5.67 (9.1%) in optB88-vdW and 4.88 (7.8%) in RPBE. So rev-vdW-DF2 missed our pass mark (the same).", "Against 15 barriers of small molecules on Ru, Rh, Ir and NiAl, derived from measurements (three are those of functionals that match molecular beams, one of them RPBE), the mean absolute error was 0.41 eV (46% of the mean size) in rev-vdW-DF2, 0.50 (55%) in r²SCAN+rVV10, 0.35 (39%) in optB88-vdW and 0.16 (18%) in RPBE. On average rev-vdW-DF2 put the 7 from the gas 0.56 eV (77%) too low, the 5 splittings on the surface 0.29 eV (31%) too low and the 3 recombinations 0.28 eV (22%) too high. In rev-vdW-DF2, 29 differences between them of over 0.2 eV (0.87 on average) were 58% off, and 86% had the right sign. So rev-vdW-DF2 missed our pass mark (0.2 eV and 25%, with differences under 50% off and 85% right in sign). RPBE met it. Trends between faces are barely tested. No measured case had a halogen, a precursor or a large ligand, or was on Mo or a silicide.", "Against 9 binding energies of H, O and small molecules on Ru, Rh and Ir, derived from measurements, the mean absolute error was 0.33 eV (29% of the mean size) in rev-vdW-DF2, 0.49 (43%) in r²SCAN+rVV10, 0.33 (29%) in optB88-vdW and 0.29 (25%) in RPBE. In rev-vdW-DF2, all of them were too strong. RPBE's error is mostly that of NH₃ and two alkanes, which it binds too weakly or not at all. In rev-vdW-DF2, 7 differences between them of over 0.2 eV (0.61 on average) were 25% off, and 100% had the right sign. So rev-vdW-DF2 missed our pass mark (0.2 eV and 25%, with differences under 50% off and 85% right in sign). Trends between faces are barely tested. No measured case had a halogen, a precursor or a large ligand, or was on Mo or a compound."], "this_network": {"fragments": 95, "steps": {"with a saddle": 166, "with no saddle on their lowest proposed path": 3, "with an estimated top": 5, "dropped, since a fragment of theirs falls apart by itself": 1, "left out for want of a value": 1}, "layers": 15, "left_out": ["Mo(acac)2* + O* → Mo(CH3C(O)CHC(CH2)O)(acac)* + OH*"]}, "how_steps_are_given": "Each functional's list is the reaction energy and the barrier (electronic, in eV), and log10 of the rate constant per second at 200, 300 and 400 °C. All are for the bare face, and count from reactants that lie apart, so crowding changes them. A rate is the constant times each reactant's coverage, and a landing's is for one site at its dose's pressure. The bonds and the prefactor are rev-vdW-DF2's, and the prefactor goes with the electronic barrier at 300 °C. The lists of fastest steps rank only scissions, chosen transfers and desorption, and not additions or most other reverse steps, which may be faster.", "cycle": {"simulation": "rev-vdW-DF2's at 400 °C", "outcome": "no growth of Mo, with solid B favoured", "route": "A closed route for one unit of film, which doesn't run at any useful rate. It's pieced together from the commonest steps in any of that simulation's cycles, with a preference for taking up a co-reactant and for ordinary by-products.", "net": {"reaction": "MoO2(acac)2(g) + 3 BH3(g) → Mo(s) + 2 CH2CCHCCH(g) + 3 BH2OH(g) + 3 H2O(g)", "electronic energy, and free energy at 200, 300 and 400 °C with each gas at 1 bar, in eV": {"rev-vdW-DF2": [4.14, 0.58, -0.15, -0.87], "r²SCAN+rVV10": [4.66, 1.1, 0.37, -0.35], "optB88-vdW": [4.49, 0.93, 0.2, -0.52], "RPBE": [3.11, -0.45, -1.18, -1.9]}, "agreement": "The functionals disagree on the sign at 300 °C, where they differ by up to 1.55 eV, or 326% of its mean size.", "by_other_methods": {"about": "Enthalpy at 298 K, partly from measurement. The gases and the solid's free atoms are in each method, in Gaussians, with rev-vdW-DF2's vibrations. The atoms condense by their elements' measured enthalpies of sublimation (CRC Handbook, 2000), and a compound forms from its elements in rev-vdW-DF2. It has no spin–orbit coupling, whose lowering of a heavy atom would put deposition further downhill. No rate or simulation uses it. Against the tabulated enthalpies of 12 reductions of gaseous halides and oxides by H₂, the mean absolute error was 0.46 eV (20% of the mean size) in ωB97M-V, 0.55 (23%) in ωB97M(2) and 0.35 (15%) in CCSD(T). So ωB97M-V missed our pass mark (0.5 eV and 15%). On the 26 reactions by which the slabs' methods were checked, the mean absolute error was 0.72 eV (21% of the mean size) in ωB97M-V, 0.85 (25%) in ωB97M(2) and 0.32 (9.4%) in CCSD(T). On the 3 that burn ligands, the mean absolute error was 1.68 eV (2.7% of the mean size) in ωB97M-V, 1.68 (2.7%) in ωB97M(2) and 0.32 (2.1%) in CCSD(T) (on the 1 that gave a value). No scored case had Rh or Ir.", "enthalpy_at_25_°C_eV": {"CCSD(T)": 2.44, "ωB97M-V": 2.16, "ωB97M(2)": 3.22}}}, "doses": [{"dose": "MoO2(acac)2", "sum": "1/2 Mo(s) + MoO2(acac)2(g) → 3/2 MoO2* + 2 CH2CCHCCH(g) + 3 H2O(g)", "steps": [{"step": "MoO2(acac)2(g) → MoO2(acac)2*", "rev-vdW-DF2": [-6.98, 0.0, 3.7, 3.6, 3.6], "r²SCAN+rVV10": [-7.83, 0.0, 3.7, 3.6, 3.6], "optB88-vdW": [-6.87, 0.0, 3.7, 3.6, 3.6], "RPBE": [-3.45, 0.0, 3.7, 3.6, 3.6]}, {"step": "MoO2(acac)2* → MoO2(acac)* + acac*", "note": "Its lowest proposed path had no saddle. Any further barrier is the height of a pose on that path over the lowest one.", "rev-vdW-DF2": [-1.28, 0.2, 10.1, 10.6, 11.0], "r²SCAN+rVV10": [-1.36, 0.17, 10.3, 10.8, 11.1], "optB88-vdW": [-1.16, 0.17, 10.4, 10.9, 11.2], "RPBE": [-0.98, 0.15, 10.6, 11.0, 11.3], "log10_prefactor": 12.3}, {"step": "MoO2(acac)* → MoO2* + acac*", "note": "Its lowest proposed path only rose, with no saddle, so the barrier is a lower bound for that path.", "rev-vdW-DF2": [-0.58, 0.55, 7.5, 8.5, 9.2], "r²SCAN+rVV10": [-0.59, 0.65, 6.5, 7.6, 8.5], "optB88-vdW": [-0.58, 0.5, 8.1, 9.0, 9.6], "RPBE": [-0.68, 0.45, 8.6, 9.4, 10.0], "log10_prefactor": 13.4}, {"step": "acac* → CH3C(O)CHC(CH2)O* + H*", "times": "2", "rev-vdW-DF2": [-0.37, 0.37, 10.1, 10.5, 10.8], "r²SCAN+rVV10": [-0.5, 0.35, 10.2, 10.6, 10.9], "optB88-vdW": [-0.38, 0.43, 9.4, 10.0, 10.3], "RPBE": [-0.26, 0.55, 8.1, 8.9, 9.4], "bonds_at_the_saddle": "C–H 1.55 Å", "log10_prefactor": 13.7}, {"step": "CH3C(O)CHC(CH2)O* → CH2C(O)CHC(CH2)O* + H*", "times": "2", "rev-vdW-DF2": [-0.37, 0.24, 11.1, 11.3, 11.5], "r²SCAN+rVV10": [-0.45, 0.22, 11.2, 11.4, 11.6], "optB88-vdW": [-0.3, 0.31, 10.3, 10.7, 10.9], "RPBE": [-0.35, 0.35, 9.9, 10.4, 10.7], "bonds_at_the_saddle": "C–H 1.51 Å", "log10_prefactor": 13.4}, {"step": "CH2C(O)CHC(CH2)O* → CH2CCHC(CH2)O* + O*", "times": "2", "rev-vdW-DF2": [-0.87, 0.75, 5.4, 6.8, 7.8], "r²SCAN+rVV10": [-0.9, 0.88, 4.1, 5.6, 6.8], "optB88-vdW": [-0.89, 0.75, 5.5, 6.9, 7.8], "RPBE": [-0.63, 0.7, 6.0, 7.3, 8.2], "bonds_at_the_saddle": "C–O 1.91 Å", "log10_prefactor": 13.4}, {"step": "CH2CCHC(CH2)O* → CH2CCHCCH2* + O*", "times": "2", "rev-vdW-DF2": [-0.55, 0.88, 4.3, 5.9, 7.0], "r²SCAN+rVV10": [-0.54, 1.01, 3.0, 4.8, 6.1], "optB88-vdW": [-0.5, 0.92, 4.0, 5.6, 6.7], "RPBE": [-0.46, 0.77, 5.5, 6.9, 7.9], "bonds_at_the_saddle": "C–O 1.84 Å", "log10_prefactor": 13.6}, {"step": "CH2CCHCCH2* → CH2CCHCCH* + H*", "times": "2", "rev-vdW-DF2": [-0.4, 0.34, 10.5, 10.9, 11.2], "r²SCAN+rVV10": [-0.49, 0.34, 10.5, 10.9, 11.2], "optB88-vdW": [-0.21, 0.46, 9.2, 9.8, 10.3], "RPBE": [-0.12, 0.54, 8.4, 9.1, 9.7], "bonds_at_the_saddle": "C–H 1.50 Å", "log10_prefactor": 13.9}, {"step": "CH2CCHCCH* → CH2CCHCCH(g)", "times": "2", "rev-vdW-DF2": [5.31, 5.31, -36.7, -26.7, -19.8], "r²SCAN+rVV10": [5.79, 5.79, -41.8, -31.0, -23.4], "optB88-vdW": [4.93, 4.93, -32.7, -23.4, -17.0], "RPBE": [3.68, 3.68, -19.3, -12.4, -7.6], "log10_prefactor": 19.9}, {"step": "H* + O* → OH*", "times": "6", "rev-vdW-DF2": [0.62, 1.49, -1.9, 0.8, 2.7], "r²SCAN+rVV10": [0.64, 1.62, -3.3, -0.3, 1.7], "optB88-vdW": [0.6, 1.54, -2.4, 0.4, 2.3], "RPBE": [0.4, 1.41, -1.1, 1.5, 3.3], "bonds_at_the_saddle": "O–H 1.35 Å", "log10_prefactor": 13.9}, {"step": "2 OH* → H2O* + O*", "times": "3", "rev-vdW-DF2": [0.44, 0.44, 8.8, 9.7, 10.4], "r²SCAN+rVV10": [0.56, 0.56, 7.6, 8.7, 9.5], "optB88-vdW": [0.51, 0.51, 8.1, 9.1, 9.9], "RPBE": [0.54, 0.54, 7.8, 8.9, 9.7], "bonds_at_the_saddle": "O–H 1.13 Å, H–O 1.32 Å", "log10_prefactor": 13.6}, {"step": "H2O* → H2O(g)", "times": "3", "rev-vdW-DF2": [0.77, 0.77, 7.4, 8.6, 9.5], "r²SCAN+rVV10": [0.89, 0.89, 6.1, 7.6, 8.6], "optB88-vdW": [0.77, 0.77, 7.4, 8.7, 9.5], "RPBE": [0.41, 0.41, 11.2, 11.8, 12.2], "log10_prefactor": 15.4}, {"step": "Mo(s) + O* → MoO*, as at a kink, with no saddle by assumption", "times": "1/2", "reaction_energy_eV": {"rev-vdW-DF2": 0.01, "r²SCAN+rVV10": 0.02, "optB88-vdW": -0.01, "RPBE": -0.3}}, {"step": "MoO* + O* → MoO2*", "times": "1/2", "rev-vdW-DF2": [-0.47, 0.66, 5.8, 7.1, 7.9], "r²SCAN+rVV10": [-0.54, 0.71, 5.3, 6.6, 7.6], "optB88-vdW": [-0.49, 0.63, 6.2, 7.3, 8.2], "RPBE": [-0.42, 0.51, 7.4, 8.3, 9.0], "bonds_at_the_saddle": "Mo–O 2.90 Å", "log10_prefactor": 12.9}]}, {"dose": "B2H6", "sum": "3/2 MoO2* + 3 BH3(g) → 3/2 Mo(s) + 3 BH2OH(g)", "steps": [{"step": "MoO2* → MoO* + O*", "times": "3/2", "rev-vdW-DF2": [0.47, 1.13, 1.3, 3.4, 4.8], "r²SCAN+rVV10": [0.54, 1.25, 0.0, 2.3, 3.9], "optB88-vdW": [0.49, 1.12, 1.4, 3.5, 4.9], "RPBE": [0.42, 0.93, 3.4, 5.1, 6.3], "bonds_at_the_saddle": "Mo–O 2.90 Å", "log10_prefactor": 13.3}, {"step": "BH3(g) → BH3*", "times": "3", "rev-vdW-DF2": [-2.84, 0.0, 0.8, 2.4, 3.6], "r²SCAN+rVV10": [-3.1, 0.0, 0.1, 1.9, 3.2], "optB88-vdW": [-2.64, 0.0, 1.4, 2.9, 4.0], "RPBE": [-2.29, 0.0, 1.3, 2.9, 4.0]}, {"step": "MoO* → Mo(s) + O*, as at a kink, with no saddle by assumption", "times": "3/2", "reaction_energy_eV": {"rev-vdW-DF2": -0.01, "r²SCAN+rVV10": -0.02, "optB88-vdW": 0.01, "RPBE": 0.3}}, {"step": "BH3* → BH2* + H*", "times": "3", "rev-vdW-DF2": [-0.24, 0.27, 10.8, 11.2, 11.5], "r²SCAN+rVV10": [-0.31, 0.26, 10.8, 11.3, 11.6], "optB88-vdW": [-0.23, 0.3, 10.4, 10.9, 11.3], "RPBE": [-0.27, 0.27, 10.8, 11.2, 11.5], "bonds_at_the_saddle": "B–H 1.66 Å", "log10_prefactor": 13.6}, {"step": "BH2OH* → BH2OH(g)", "times": "3", "rev-vdW-DF2": [1.91, 1.91, -3.1, 0.4, 2.9], "r²SCAN+rVV10": [2.19, 2.19, -6.1, -2.0, 0.8], "optB88-vdW": [1.76, 1.76, -1.5, 1.8, 4.0], "RPBE": [1.16, 1.16, 4.9, 7.0, 8.5], "log10_prefactor": 17.2}, {"step": "CHC* + O* → C2* + OH*", "times": "3", "rev-vdW-DF2": [0.32, 0.93, 3.8, 5.4, 6.5], "r²SCAN+rVV10": [0.27, 0.94, 3.7, 5.3, 6.5], "optB88-vdW": [0.28, 0.97, 3.4, 5.0, 6.2], "RPBE": [0.08, 0.8, 5.2, 6.5, 7.5], "bonds_at_the_saddle": "C–H 1.42 Å, H–O 1.35 Å", "log10_prefactor": 13.6}, {"step": "C2* + H* → CHC*", "times": "3", "rev-vdW-DF2": [0.3, 0.75, 5.0, 6.4, 7.3], "r²SCAN+rVV10": [0.37, 0.81, 4.3, 5.8, 6.9], "optB88-vdW": [0.32, 0.8, 4.4, 5.9, 7.0], "RPBE": [0.32, 0.77, 4.7, 6.1, 7.1], "bonds_at_the_saddle": "C–H 1.50 Å", "log10_prefactor": 12.9}, {"step": "BH2* + OH* → BH2OH*", "times": "3", "rev-vdW-DF2": [0.44, 0.78, 4.4, 5.9, 6.9], "r²SCAN+rVV10": [0.54, 0.9, 3.1, 4.8, 6.0], "optB88-vdW": [0.45, 0.79, 4.3, 5.8, 6.8], "RPBE": [0.52, 0.79, 4.3, 5.8, 6.8], "bonds_at_the_saddle": "B–O 2.07 Å", "log10_prefactor": 12.8}]}]}, "competing_reactions": {"fastest_steps_of_each_reactant_and_ligand": {"MoO2(acac)2*": [{"step": "MoO2(acac)2* → MoO2(CH3C(O)CHC(CH2)O)(acac)* + H*", "rev-vdW-DF2": [-1.27, 0.3, 10.7, 11.1, 11.4], "r²SCAN+rVV10": [-1.42, 0.31, 10.6, 11.0, 11.3], "optB88-vdW": [-1.08, 0.34, 10.3, 10.8, 11.1], "RPBE": [-0.53, 0.34, 10.4, 10.8, 11.1], "bonds_at_the_saddle": "C–H 1.55 Å", "log10_prefactor": 13.8}, {"step": "MoO2(acac)2* → MoO2(acac)* + acac*", "values": "as above"}, {"step": "MoO2(acac)2* → MoO(acac)2* + O*", "note": "Its top isn't a converged saddle, but is held where a learned potential's was.", "rev-vdW-DF2": [-0.91, 0.5, 7.4, 8.4, 9.2], "r²SCAN+rVV10": [-0.94, 0.49, 7.4, 8.4, 9.2], "optB88-vdW": [-0.79, 0.5, 7.4, 8.4, 9.1], "RPBE": [-0.48, 0.51, 7.2, 8.3, 9.0], "log10_prefactor": 12.8}, {"step": "MoO2(acac)2* → MoO2(acac)2(g)", "rev-vdW-DF2": [6.98, 6.98, -52.7, -39.5, -30.3], "r²SCAN+rVV10": [7.83, 7.83, -61.8, -47.0, -36.7], "optB88-vdW": [6.87, 6.87, -51.6, -38.6, -29.5], "RPBE": [3.45, 3.45, -15.1, -8.5, -3.9], "log10_prefactor": 21.8}], "BH3*": [{"step": "BH3* → BH2* + H*", "values": "as above"}, {"step": "BH3* → BH3(g)", "rev-vdW-DF2": [2.84, 2.84, -13.5, -8.2, -4.6], "r²SCAN+rVV10": [3.1, 3.1, -16.3, -10.5, -6.5], "optB88-vdW": [2.64, 2.64, -11.3, -6.5, -3.1], "RPBE": [2.29, 2.29, -7.6, -3.4, -0.5], "log10_prefactor": 16.7}], "acac*": [{"step": "acac* → CH3C(O)CHC(CH2)O* + H*", "values": "as above"}, {"step": "acac* + O* → CH3C(O)CHC(CH2)O* + OH*", "rev-vdW-DF2": [0.25, 0.78, 5.5, 6.7, 7.5], "r²SCAN+rVV10": [0.14, 0.81, 5.3, 6.5, 7.4], "optB88-vdW": [0.22, 0.84, 4.9, 6.2, 7.1], "RPBE": [0.14, 0.84, 4.9, 6.2, 7.1], "bonds_at_the_saddle": "C–H 1.47 Å, H–O 1.31 Å", "log10_prefactor": 13.6}]}, "the_precursor_alone": {"about": "One dose and purge of the precursor on the clean face at 400 °C, in rev-vdW-DF2's simulation.", "gases_given_off_less_taken_up_per_nm2": {"H2(g)": 18, "CO(g)": 15, "MoO2(acac)2(g)": -2.6}, "left_on_each_nm2": {"C2*": 5.2, "Mo*": 0.97, "O*": 0.32, "CC(C)O*": 0.28, "MoO2*": 0.051}, "one_of_its_routes": "MoO2(acac)2(g) → Mo(s) + 6 CO(g) + 7 H2(g) + 2 C2*", "steps": [{"step": "MoO2(acac)2(g) → MoO2(acac)2*", "values": "as above"}, {"step": "MoO2(acac)2* → MoO2(acac)* + acac*", "values": "as above"}, {"step": "MoO2(acac)* → MoO2* + acac*", "values": "as above"}, {"step": "acac* → CH3C(O)CHC(CH2)O* + H*", "times": "2", "values": "as above"}, {"step": "CH3C(O)CHC(CH2)O* → CH2C(O)CHC(CH2)O* + H*", "times": "2", "values": "as above"}, {"step": "CH2C(O)CHC(CH2)O* → CH2C(O)CHC(CH)O* + H*", "times": "2", "rev-vdW-DF2": [0.02, 0.93, 4.6, 6.1, 7.1], "r²SCAN+rVV10": [0.0, 1.04, 3.5, 5.1, 6.3], "optB88-vdW": [0.04, 1.01, 3.8, 5.4, 6.5], "RPBE": [0.04, 0.99, 3.9, 5.5, 6.7], "bonds_at_the_saddle": "C–H 1.63 Å", "log10_prefactor": 14.3}, {"step": "CH2C(O)CHC(CH)O* → CH2C(O)CHC(C)O* + H*", "times": "2", "rev-vdW-DF2": [-0.79, 0.28, 11.2, 11.5, 11.7], "r²SCAN+rVV10": [-0.91, 0.26, 11.4, 11.6, 11.8], "optB88-vdW": [-0.64, 0.46, 9.3, 9.9, 10.3], "RPBE": [-0.56, 0.54, 8.3, 9.1, 9.7], "bonds_at_the_saddle": "C–H 1.49 Å", "log10_prefactor": 13.9}, {"step": "CH2C(O)CHC(C)O* → CHC(O)CHC(C)O* + H*", "times": "2", "rev-vdW-DF2": [0.12, 1.17, 2.6, 4.5, 5.9], "r²SCAN+rVV10": [0.09, 1.28, 1.4, 3.5, 5.0], "optB88-vdW": [0.12, 1.17, 2.6, 4.5, 5.9], "RPBE": [0.16, 1.23, 2.0, 4.0, 5.4], "bonds_at_the_saddle": "C–H 1.85 Å", "log10_prefactor": 14.8}, {"step": "CHC(O)CHC(C)O* → CC(O)CHC(C)O* + H*", "times": "2", "rev-vdW-DF2": [0.1, 0.91, 5.3, 6.7, 7.7], "r²SCAN+rVV10": [0.07, 0.96, 4.8, 6.3, 7.4], "optB88-vdW": [0.19, 1.04, 3.9, 5.6, 6.8], "RPBE": [0.29, 1.05, 3.7, 5.4, 6.6], "bonds_at_the_saddle": "C–H 1.41 Å", "log10_prefactor": 14.7}, {"step": "CC(O)CHC(C)O* → CC(O)CHCO* + C*", "times": "2", "rev-vdW-DF2": [-0.14, 0.93, 4.2, 5.8, 7.0], "r²SCAN+rVV10": [-0.16, 0.97, 3.8, 5.5, 6.7], "optB88-vdW": [-0.19, 1.03, 3.1, 5.0, 6.3], "RPBE": [-0.33, 0.82, 5.4, 6.8, 7.8], "bonds_at_the_saddle": "C–C 2.05 Å", "log10_prefactor": 14.0}, {"step": "CC(O)CHCO* → CHC(C)O* + CO*", "times": "2", "rev-vdW-DF2": [-0.12, 0.75, 5.5, 6.8, 7.8], "r²SCAN+rVV10": [-0.16, 0.75, 5.5, 6.8, 7.8], "optB88-vdW": [-0.04, 0.83, 4.7, 6.2, 7.2], "RPBE": [-0.1, 0.8, 5.0, 6.4, 7.4], "bonds_at_the_saddle": "C–C 1.81 Å", "log10_prefactor": 13.5}, {"step": "CHC(C)O* → CC(C)O* + H*", "times": "2", "rev-vdW-DF2": [0.38, 1.23, 1.1, 3.2, 4.6], "r²SCAN+rVV10": [0.3, 1.25, 0.8, 3.0, 4.5], "optB88-vdW": [0.39, 1.27, 0.6, 2.8, 4.3], "RPBE": [0.46, 1.36, -0.3, 2.0, 3.7], "bonds_at_the_saddle": "C–H 1.60 Å", "log10_prefactor": 13.9}, {"step": "MoO2* → MoO* + O*", "values": "as above"}, {"step": "MoO* → Mo(s) + O*, as at a kink, with no saddle by assumption", "values": "as above"}, {"step": "2 H* → H2*", "times": "7", "rev-vdW-DF2": [0.9, 1.0, 2.9, 4.7, 6.0], "r²SCAN+rVV10": [1.05, 1.12, 1.6, 3.7, 5.1], "optB88-vdW": [0.91, 1.03, 2.6, 4.5, 5.8], "RPBE": [0.9, 1.0, 2.9, 4.7, 6.0], "bonds_at_the_saddle": "H–H 1.21 Å", "log10_prefactor": 13.5}, {"step": "H2* → H2(g)", "times": "7", "rev-vdW-DF2": [0.22, 0.22, 12.4, 12.7, 12.9], "r²SCAN+rVV10": [0.3, 0.3, 11.6, 12.0, 12.3], "optB88-vdW": [0.19, 0.19, 12.8, 13.0, 13.1], "RPBE": [0.03, 0.03, 13.0, 13.1, 13.1], "log10_prefactor": 14.7}, {"step": "CC(C)O* + O* → CC(O)CO*", "times": "2", "rev-vdW-DF2": [0.86, 1.67, -5.0, -1.9, 0.3], "r²SCAN+rVV10": [0.88, 1.79, -6.3, -2.9, -0.6], "optB88-vdW": [0.85, 1.66, -4.8, -1.8, 0.4], "RPBE": [0.7, 1.54, -3.6, -0.8, 1.3], "bonds_at_the_saddle": "C–O 1.91 Å", "log10_prefactor": 12.8}, {"step": "CC(O)CO* → CCO* + CO*", "times": "2", "rev-vdW-DF2": [-0.69, 0.6, 7.4, 8.5, 9.3], "r²SCAN+rVV10": [-0.59, 0.63, 7.2, 8.3, 9.1], "optB88-vdW": [-0.62, 0.63, 7.1, 8.2, 9.0], "RPBE": [-0.91, 0.51, 8.4, 9.3, 9.9], "bonds_at_the_saddle": "C–C 1.88 Å", "log10_prefactor": 13.8}, {"step": "CCO* → C2* + O*", "times": "2", "rev-vdW-DF2": [-1.1, 0.66, 6.5, 7.6, 8.5], "r²SCAN+rVV10": [-1.18, 0.64, 6.6, 7.8, 8.6], "optB88-vdW": [-1.12, 0.63, 6.7, 7.9, 8.7], "RPBE": [-0.87, 0.75, 5.5, 6.8, 7.8], "bonds_at_the_saddle": "C–O 1.70 Å", "log10_prefactor": 13.4}, {"step": "C* + O* → CO*", "times": "2", "rev-vdW-DF2": [0.9, 1.55, -2.9, -0.1, 1.9], "r²SCAN+rVV10": [0.99, 1.65, -4.0, -1.0, 1.2], "optB88-vdW": [0.9, 1.55, -3.0, -0.1, 1.9], "RPBE": [0.62, 1.44, -1.8, 0.8, 2.7], "bonds_at_the_saddle": "C–O 1.76 Å", "log10_prefactor": 13.5}, {"step": "CO* → CO(g)", "times": "6", "rev-vdW-DF2": [2.03, 2.03, -5.0, -1.3, 1.3], "r²SCAN+rVV10": [2.18, 2.18, -6.6, -2.6, 0.1], "optB88-vdW": [1.92, 1.92, -3.8, -0.3, 2.1], "RPBE": [1.42, 1.42, 1.5, 4.0, 5.8], "log10_prefactor": 16.6}]}, "by_thermodynamics": {"about": "Each reactant's most favourable overall reaction by itself or with the film, whatever its rate, among the calculated solids and this network's gases, by rev-vdW-DF2's free energy at 300 °C.", "MoO2(acac)2": {"reaction": "22 Mo(s) + MoO2(acac)2(g) → 10 Mo2C(s) + 3 MoO2(s) + 7 H2(g)", "electronic energy, and free energy at 200, 300 and 400 °C with each gas at 1 bar, in eV": {"rev-vdW-DF2": [-9.83, -14.19, -14.71, -15.26], "r²SCAN+rVV10": [-9.15, -13.51, -14.02, -14.58], "optB88-vdW": [-9.86, -14.22, -14.74, -15.29], "RPBE": [-4.79, -9.15, -9.66, -10.22]}, "agreement": "The functionals agree on the sign at 300 °C, where they differ by up to 5.08 eV, or 38% of its mean size."}, "B2H6": {"reaction": "2 Mo(s) + B2H6(g) → 2 MoB(s) + 3 H2(g)", "electronic energy, and free energy at 200, 300 and 400 °C with each gas at 1 bar, in eV": {"rev-vdW-DF2": [-2.15, -3.48, -3.68, -3.89], "r²SCAN+rVV10": [-2.09, -3.41, -3.61, -3.82], "optB88-vdW": [-1.77, -3.1, -3.3, -3.51], "RPBE": [-1.76, -3.09, -3.29, -3.5]}, "agreement": "The functionals agree on the sign at 300 °C, where they differ by up to 0.39 eV, or 11% of its mean size."}}, "decomposition_in_the_gas": {"method": "Single points in Gaussian bases in our DFT code, on PBE0-D3(BJ) structures, for the single steps that a search with the learned potential OrbMol-v2 found likeliest. Saddles have transition-state theory's rates, and bonds that break without one a ceiling, from rejoining at every collision. The rates are for 10 Pa of the vapour in 100 Pa of N2, and are forward ones alone, so less is lost where the products rejoin. Surfaces, chains and routes of several steps aren't counted, and can be far faster. Against 5 measured rates of silanes' and aluminium alkyls' eliminations at high pressure, the rates were off by a mean factor of 18.1 in ωB97M-V, 19.8 in PBE0-D3(BJ) and 86.0 in r²SCAN-D4. As free-energy barriers, in ωB97M-V, 8 differences between them of over 0.2 eV (0.68 on average) were 29% off, and 100% had the right sign. So ωB97M-V missed our pass mark (tenfold, with differences under 50% off and 85% right in sign). No transition metal's rate was checked, nor the slowing at low pressure. These rates aren't in the simulation.", "MoO2(acac)2": {"fastest_at_400_°C": "MoO2(acac)2 → MoO2(CH3C(O)CHC(CH2)O) + Hacac", "log10 of the calculated channels' forward rate per second at 200, 300 and 400 °C": {"ωB97M-V": [-7.6, -4.1, -1.4], "PBE0-D3(BJ)": [-6.2, -2.9, -0.6], "r²SCAN-D4": [-5.9, -2.7, -0.4], "ωB97M(2)": [-8.1, -4.5, -2.0], "CCSD(T)": [-8.0, -4.4, -1.9]}}, "B2H6": {"fastest_at_400_°C": "BH3 → BH + H2", "doubts": ["These are the rates of the route through single BH3 alone, and neither the vapour's rate nor a ceiling on it: at 300 °C it's mostly oligomers, which may decompose far faster by themselves.", "The splitting of B2H6 isn't counted as decomposition. In ωB97M-V, under 0.1% of the formula units in 10 Pa are single BH3 at 100 °C, and 12.3% at 400 °C. The total lacks their reactions with each other, and the oligomers' own channels."], "log10 of the calculated channels' forward rate per second at 200, 300 and 400 °C": {"ωB97M-V": [-31.9, -23.5, -17.6], "PBE0-D3(BJ)": [-34.6, -25.7, -19.4], "r²SCAN-D4": [-33.9, -25.1, -19.0], "ωB97M(2)": [-32.9, -24.3, -18.2], "CCSD(T)": [-30.6, -22.4, -16.6]}}}}, "simulated_growth": {"about": "Simulated every 25 °C. Growth is the metal's atoms a nm² in the last cycle, and counts from 0.15. It's unlimited, as in chemical vapour deposition, if it's over 30 or if a dose of the precursor by itself still deposits over a quarter as much after 200 to 1,900 s of it, on the shared steps, which lack any traps or routes that this cycle's add. That deposit may then still be changing, by tenfold or more. What one reactant deposits otherwise is named at about that share, and etching is a net loss of the metal. Such rates assume an endless supply of gas. Self-limited growth needn't be saturated, since the cycle may clear the residues that stop a reactant by itself. A window is where growth is self-limited, the metal's share of the deposit is within 9 at.% of the film's, the precursor doesn't go on depositing with its residues, and no foreign solid is named. One is named only if it's favoured at the end of every dose (in unlimited growth, of the precursor's), among the elements and the incomplete set of compounds, nearly all binary, that were calculated. The face also has to hold over one atom a nm² of each of its foreign elements, even if only in whole ligands, so a solid may be favoured within a window too. Of several, the one that gains most for each of its atoms is named, though another may be more stable. All four functionals put every checked deposition from a halide, a carbonyl or RuO4 too far uphill, by about half of its enthalpy's mean size, so a lack of growth, or etching, may be false even where they agree.", "doubt": "As the precursor lands, a ligand already lets go of much of its hold on the metal, so its binding includes that, and its first barriers aren't those of the whole molecule. Whether a search finds such a form is partly chance, and can make similar precursors' binding differ by over 2 eV. The precursor's carbon has no sink in the model's main runs, so any that stays shuts the face, and limits the growth by assumption. A lack of deposition by the precursor alone, or a window's upper end, is therefore no sign that it's stable. In the other limit, if its carbon can also become graphite with no barrier, which may be too easy, the precursor alone first goes on depositing at 475 °C in rev-vdW-DF2. Only bare C atoms and chains become graphite, so any other fragments can jam the face, and delay that by over 100 K. Near or below the simulated amounts of B*, DFT's layers rebuild the face or react, so their saturation is unsure, and a real face may go on reacting.", "rev-vdW-DF2": {"outcomes": {"50 to 75 °C": "no growth of Mo, with solid B2O3 favoured", "100 to 200 °C": "no growth of Mo, with solid B6O favoured", "225 to 650 °C": "no growth of Mo, with solid B favoured"}, "°C": [100, 150, 200, 250, 300, 350, 400], "Mo in a cycle": [0, 0, 0, 0.0094, 0, 0, 0], "Mo from the precursor alone, with no sink for its carbon": [0, 0, 0, 0, 0.014, 0, 0], "Mo from the precursor alone, if its residues can form solids, and its carbon graphite, with no barrier": [0.02, 0, 0, 0.011, 0, 0, 0], "still_changing_in_the_last_cycle": "300 °C", "C left in broken ligands by its first dose": [14, 12, 11, 8.5, 7.8, 8.1, 11], "at_400_°C_where_the_cycles_give_no_growth": {"left_on_each_nm2": {"B*": 25, "C2*": 5.4, "Mo*": 0.97, "CC(C)O*": 0.37}, "most_limiting_step": "The face is still slowly filling with C, of which the doses remove less than they bring."}}, "r²SCAN+rVV10": {"outcomes": {"50 to 75 °C": "no growth of Mo, with solid MoB2 favoured", "100 to 200 °C": "no growth of Mo, with solid B6O favoured", "225 to 650 °C": "no growth of Mo, with solid B favoured"}, "°C": [100, 150, 200, 250, 300, 350, 400], "Mo in a cycle": [0, 0, 0, 0, 0.012, 0, 0], "Mo from the precursor alone, with no sink for its carbon": [0, 0, 0, -0.0057, 0.011, 0, 0], "Mo from the precursor alone, if its residues can form solids, and its carbon graphite, with no barrier": [0, 0.017, 0, 0, 0.025, 0, 0], "still_changing_in_the_last_cycle": "325 °C", "C left in broken ligands by its first dose": [9.1, 14, 13, 11, 8.8, 8.2, 8.8], "at_400_°C_where_the_cycles_give_no_growth": {"left_on_each_nm2": {"B*": 25, "C2*": 5.2, "Mo*": 0.56, "CC(C)O*": 0.47}, "most_limiting_step": "The face is still slowly filling with C, of which the doses remove less than they bring."}}, "optB88-vdW": {"outcomes": {"50 °C": "no growth of Mo, with solid B2O3 favoured", "75 to 225 °C": "no growth of Mo, with solid B6O favoured", "250 to 650 °C": "no growth of Mo, with solid B favoured"}, "°C": [100, 150, 200, 250, 300, 350, 400], "Mo in a cycle": [0, 0, 0, 0.014, 0, 0, 0], "Mo from the precursor alone, with no sink for its carbon": [0.011, 0, 0, 0.012, 0, 0, 0], "Mo from the precursor alone, if its residues can form solids, and its carbon graphite, with no barrier": [0.022, 0.015, 0, 0.081, 0.63, 2.9, 1.7], "still_changing_in_the_last_cycle": "275 °C", "C left in broken ligands by its first dose": [14, 13, 11, 8.2, 7.8, 9.1, 12], "at_400_°C_where_the_cycles_give_no_growth": {"left_on_each_nm2": {"B*": 24, "C2*": 3.8, "CC(C)O*": 1.6, "Mo*": 1.2}, "most_limiting_step": "The face is still slowly filling with C and O, of which the doses remove less than they bring."}}, "RPBE": {"outcomes": {"50 °C": "no growth of Mo, with solid C favoured", "75 °C": "no growth of Mo, with solid B2O3 favoured", "100 to 175 °C": "no growth of Mo, with solid B6O favoured", "200 to 650 °C": "no growth of Mo, with solid B favoured"}, "°C": [100, 150, 200, 250, 300, 350, 400], "Mo in a cycle": [0, 0, 0, 0, 0.01, 0, 0], "Mo from the precursor alone, with no sink for its carbon": [0, 0, 0, 0, 0.023, 0, 0], "Mo from the precursor alone, if its residues can form solids, and its carbon graphite, with no barrier": [0, 0, 0, 0, 0.021, 0.55, 1.6], "still_changing_in_the_last_cycle": "300 to 325 °C", "C left in broken ligands by its first dose": [7.0, 6.8, 7.6, 6.9, 6.7, 6.5, 7.3], "at_400_°C_where_the_cycles_give_no_growth": {"left_on_each_nm2": {"B*": 24, "C2*": 5.8, "Mo*": 1.9}, "most_limiting_step": "The face is still slowly filling with C, of which the doses remove less than they bring."}}, "rev-vdW-DF2, if every adsorbate crowds every other": {"50 °C": "no growth of Mo, with solid MoB favoured", "75 to 250 °C": "no growth of Mo, with solid B2O3 favoured", "275 to 375 °C": "no growth of Mo, with solid MoB favoured", "400 to 650 °C": "no growth of Mo, with solid MoB2 favoured"}}, "one_simulated_cycle": {"about": "Cycle 100 of rev-vdW-DF2's simulation at 400 °C, on each nm². Only the largest amounts are given.", "doses": [{"dose": "MoO2(acac)2", "gases_given_off_less_taken_up": {}, "left_after_its_purge": {"B*": 25, "C2*": 5.4, "Mo*": 0.97, "CC(C)O*": 0.37}}, {"dose": "B2H6", "gases_given_off_less_taken_up": {}, "left_after_its_purge": {"B*": 25, "C2*": 5.4, "Mo*": 0.97, "CC(C)O*": 0.37}}]}, "simulated_window_up_to_400_°C": {"rev-vdW-DF2": "none", "r²SCAN+rVV10": "none", "optB88-vdW": "none", "RPBE": "none", "agreement": "No functional has one.", "rev-vdW-DF2, if every adsorbate crowds every other": "none", "rev-vdW-DF2, if the steps whose tops weren't found have no barrier": "none"}}